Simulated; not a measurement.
{"formula": "LuTeI", "space_group": "P3m1", "property": "effective masses", "method": {"name": "r²SCAN+rVV10 without spin–orbit coupling or phonons, as the bare bands' conductivity masses, averaged over each edge's carriers at 300 K", "program": "The DFT code and BoltzTraP2 26.3.1", "known_error": "In our tests against HSE06 with spin–orbit coupling, r²SCAN's mean masses were 8% off for the electrons of 12 semiconductors and 13% off for the holes of nine, which were mostly too light."}, "notes": ["A carrier's mass is the harmonic mean over directions.", "The distance to the next band is the least at one k-point, among the states within 0.1 eV of the edge.", "Spin–orbit coupling on its heavy atoms can change the masses markedly.", "Spin–orbit coupling splits a degenerate valence top, and can make the holes' density-of-states mass lighter.", "The remaining notes are on the crystal's structure and ground state.", "The gap in r²SCAN+rVV10 is typically 20 to 30% too narrow, by our tests.", "With spin–orbit coupling a gap in r²SCAN+rVV10 is usually too narrow, so it needn't be nearer the real one than the gap without."], "structure": {"cell": {"a": 4.246, "c": 6.894}, "sites": [["Lu", "1a", 0, 0, 0], ["Te", "1b", "1/3", "2/3", 0.2298], ["I", "1c", "2/3", "1/3", 0.7209]], "relaxed_in": "r²SCAN+rVV10", "starting_structure": "a calculated one from the Alexandria database"}, "values": {"electron_mass_mₑ": 0.6, "electron_masses_by_direction_mₑ": {"in the ab plane": 0.42, "along c": 5.7}, "electron_density_of_states_mass_mₑ": 2.4, "effective_density_of_conduction_states_at_300_K_per_cm3": 9.2e+19, "conduction_bottom_at": "M", "distance_to_the_next_conduction_band_eV": 1.84, "hole_mass_mₑ": 1.2, "hole_masses_by_direction_mₑ": {"in the ab plane": 1.1, "along c": 1.6}, "hole_density_of_states_mass_mₑ": 2.7, "effective_density_of_valence_states_at_300_K_per_cm3": 1.1e+20, "valence_top_at": "Γ", "distance_to_the_next_valence_band_eV": 0.0}, "ground_state": {"method": "r²SCAN+rVV10", "program": "dft", "energy_above_hull_meV_per_atom": 45, "magnetic_order": "none"}, "notes_on_the_results": {"notes": ["Two bands meet at the valence top, to within 5 meV."]}, "run_times": {"this_property": ["r²SCAN+rVV10 single point with band energies, 7 runs (3 atoms, 108 k-points): from 5 s (bands at 73 k-points) to 31 s (bands at 320 k-points) on 4 vCPUs, summing to 1.8 min.", "BoltzTraP2, band interpolation and Boltzmann transport (3 atoms, 4 bands, 626 irreducible k-points): 46 s on 4 vCPUs (AMD EPYC).", "Together these used 10 vCPU-minutes."]}}